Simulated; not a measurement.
{"formula": "La2Te2S", "space_group": "Cmc2_1", "property": "refractive index and optical absorption", "method": {"name": "r²SCAN+rVV10 by independent particles, moved to HSE06's gap, without excitons, local fields, phonons or spin–orbit coupling", "program": "dft", "known_error": "In our tests on 54 crystals with direct gaps over 1.2 eV, it missed the refractive index measured below the gap by 3% on average, while Abbe numbers were about a quarter too high, and absorption near the edge was often only half the measured."}, "notes": ["If p, d or f levels of Te form a band edge, spin–orbit coupling mixes them, which can brighten a weak or forbidden transition, though not one that parity forbids, and can shrink the spread between polarisations. r²SCAN+rVV10 misplaces the f levels of La, so the transitions from or to them are unreliable.", "The onsets share the error of HSE06's gap. In our tests on 150 semiconductors to which it gave 1 to 4 eV, HSE06 missed the measured gap by 0.3 eV on average, and was up to about 1 eV too narrow in ionic ones.", "Coordinates of k are in the reciprocal axes of the conventional cell.", "The remaining notes are on the crystal's structure and ground state.", "The gap in r²SCAN+rVV10 is typically 20 to 30% too narrow, by our tests.", "With spin–orbit coupling a gap in r²SCAN+rVV10 is usually too narrow, so it needn't be nearer the real one than the gap without."], "caution": "Some of these results are doubtful; see the notes after them.", "values": {"refractive_index_at_long_wavelengths": 2.79, "electronic_permittivity": 7.76, "refractive_index_at_589_nm": 3.18, "refractive_index_at_589_nm_by_polarisation": {"along a": 3.22, "along b": 3.14, "along c": 3.2}, "birefringence_at_long_wavelengths": 0.053, "birefringence_at_589_nm": 0.08, "abbe_number": null, "onset_of_direct_absorption_at_1_per_μm_eV": 2.19, "onset_above_band_gap_eV": 0.33, "onset_of_direct_absorption_at_10_per_μm_eV": 2.73, "direct_absorption_at_589_nm_per_μm": 0.73, "efficiency_of_an_ideal_solar_cell_0.5_μm_thick_by_direct_absorption_percent": 19.3}, "structure": {"cell": {"a": 4.541, "b": 17.77, "c": 8.223}, "sites": [["La", "4a", 0, 0.0514, 0], ["La", "4a", 0, 0.3228, 0.0772], ["Te", "4a", 0, 0.3023, 0.4709], ["Te", "4a", 0, 0.4501, 0.8037], ["S", "4a", 0, 0.0955, 0.6607]], "relaxed_in": "r²SCAN+rVV10", "starting_structure": "a calculated one from the Alexandria database"}, "ground_state": {"method": "r²SCAN+rVV10", "program": "dft", "energy_above_hull_meV_per_atom": 41, "magnetic_order": "none"}, "notes_on_the_results": {"notes": ["Every transition is moved up by 0.33 eV, which makes the least direct gap 1.85 eV, as in HSE06. That is also its band gap.", "The transition across r²SCAN+rVV10's least direct gap, at the zone-boundary point k = (0, 1, 0), is weak: its Kane energy 2|p|²/m is 0.29 eV, as a mean over polarisations (0.00 along a, 0.00 along b and 0.86 along c). The first transition at that point whose mean Kane energy is 1 eV or more lies 0.49 eV higher.", "Direct absorption that is under 1 per μm, but can still matter in a thick piece, begins at the least direct gap of 1.85 eV.", "Some polarisation reaches 1 per μm at 1.89 eV, and at 2.34 eV all of them do, a spread of 0.45 eV. By axis, it is first reached at 2.19 eV along a, 2.34 eV along b and 1.89 eV along c.", "Up to 9 eV, the mean ε₂, smoothed, has a peak of 11 at 4.0 eV.", "Light of 589 nm lies above the direct gap, so the index there is the real part of a complex one, which we haven't tested and which can change fast with the wavelength. The mean index rises by 0.4301 from 656 to 486 nm, for an Abbe number of 5.1, which doesn't count, since the crystal absorbs at or near those wavelengths.", "Sunlight (AM1.5G) offers 18.2 mA/cm² above the band gap of 1.85 eV, of which a film 500 nm thick on a mirror, with no reflection at its front, absorbs 13.5. With only the radiative loss of a perfect absorber with that gap, a film's efficiency would be 19.3%.", "Spin–orbit coupling, which is left out, narrows the least direct gap by 0.10 eV, and may move the onsets by as much."]}, "run_times": {"this_property": ["HSE06 single point with band energies (10 atoms, 36 k-points, bands at 4 k-points): 38 s on 16 vCPUs (AMD EPYC).", "r²SCAN+rVV10 single point with independent-particle optics, 2 runs (10 atoms, 48 k-points): 43 s (1 k-point for the optics, 69 empty bands) and 8.3 min (106 empty bands) on 4 vCPUs (AMD EPYC).", "Together these used 46 vCPU-minutes."]}}